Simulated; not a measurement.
{"formula": "In2CrTiF8", "space_group": "P-1", "property": "band gap and magnetic moments under pressure", "method": {"name": "r²SCAN+U+rVV10 (U = 1 eV on Cr and 1.4 eV on Ti), from cells of slightly less and more volume with the shape and atoms relaxed, at 0 K", "program": "dft", "known_error": "In our tests of r²SCAN on nine mostly stiff crystals without moments, the gap's dE/d ln V was on average 1.0 eV from the measured one and its dE/dP 7 meV per GPa, though a soft crystal's error per GPa can be many times that, and those tests say nothing of a magnet's slopes."}, "notes": ["The remaining notes are on the crystal's structure and ground state.", "In our tests on five chlorides and bromides, the gap in r²SCAN with a U was up to 1.5 eV too narrow. We have tested no fluoride, whose gap may be several eV too narrow.", "r²SCAN+U+rVV10 can choose the wrong magnetic order, or give one to a crystal that really has none."], "caution": "The crystal's structure or ground state is in some doubt; see the notes after the results.", "values": {"gap_slope_with_pressure_meV_per_GPa": null, "gap_slope_with_log_volume_eV": null, "least_direct_gap_slope_with_log_volume_eV": 6.22, "log_moment_slope_with_log_volume": 0.01, "hydrostatic_bulk_modulus_GPa": 41.4}, "structure": {"cell": {"a": 5.033, "b": 7.09, "c": 5.421, "alpha": 106.63, "beta": 89.7, "gamma": 111.28}, "sites": [["In", "2i", 0.2744, 0.4983, 0.2421], ["Cr", "1d", 0.5, 0, 0], ["Ti", "1b", 0, 0, 0.5], ["F", "2i", 0.2162, 0.7213, 0.9373], ["F", "2i", -0.0047, 0.7203, 0.4334], ["F", "2i", 0.3666, 0.0867, 0.3315], ["F", "2i", 0.2366, 0.0831, 0.8422]], "relaxed_in": "r²SCAN+U+rVV10 (U = 1 eV on Cr and 1.4 eV on Ti)", "starting_structure": "a calculated one from the Alexandria database"}, "ground_state": {"method": "r²SCAN+U+rVV10", "program": "dft", "energy_above_hull_meV_per_atom": 0, "band_gap_eV": 1.77, "magnetic_order": "antiferromagnetic"}, "notes_on_the_results": {"notes": ["With 2% less and more volume (steps of 0.02 in ln V), and the shape and atoms relaxed, in the same magnetic order, the pressure changes by +0.88 and −0.78 GPa, which is a bulk modulus of 41.4 GPa. Each 1% of volume changes a by 0.36%, b by 0.32% and c by 0.31%, and the angles too.", "The r²SCAN+U+rVV10 gap changes by −129 meV when squeezed and by +57 meV when stretched. Those make no single slope, as the top of the valence bands moves to another k-point when stretched. The squeezed side alone gives a dE/d ln V of 6.43 eV and the stretched side 2.83, and neither counts as a result.", "The least direct gap changes by −129 meV when squeezed and by +120 meV when stretched, so its dE/d ln V is 6.22 eV and its dE/dP is −150.3 meV per GPa.", "The integral of the spin density's size, which is 0.35 μB per atom, changes by −0.02% when squeezed and by +0.02% when stretched, so d ln m/d ln V is 0.01.", "The remaining notes are on the crystal's structure and ground state.", "The crystal's strongest bonds, judged by their lengths, formed layers before its relaxation, and now form a three-dimensional network."]}, "run_times": {"this_property": ["r²SCAN+U+rVV10 relaxation in a fixed cell, 11 runs (24 atoms, 120 k-points, spin-polarised): from 42 s (2 steps) to 72 s (4 steps) on 16 vCPUs (AMD EPYC), summing to 11 min.", "r²SCAN+U+rVV10 single point with band energies, 3 runs (24 atoms, 120 k-points, spin-polarised): from 36 s (bands at 77 k-points) to 40 s (bands at 76 k-points) on 16 vCPUs (AMD EPYC), summing to 1.9 min.", "Together these used 3.4 vCPU-hours."]}}